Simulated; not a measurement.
{"formula": "Ti3W", "space_group": "Cmcm", "property": "optical response and colour of a metal", "method": {"name": "r²SCAN", "program": "dft", "known_error": "In our tests on 21 metals, its reflectance near 633 nm missed the measured one by 4 percentage points in the median, but by 19 to 28 in copper, TiN and AuAl₂, and in an earlier test by 38 in VN."}, "notes": ["The spectrum is that of independent particles, without local fields or spin–orbit coupling. The free electrons' damping isn't calculated, but taken as 0.1 eV. The transitions between bands are smeared by 0.1 eV, and their lifetimes, which would smooth peaks and dips, are left out.", "A reflectance is a flat surface's at normal incidence, and the colour is that of its mirror reflection in daylight. They and ε are means over polarisations. The film is free-standing and has that mean ε, and the sunlight is AM1.5G. The sphere is far smaller than the wavelength, and a value for a range is a mean over photon energy. The dip is the lowest clear local minimum from 390 to 750 nm, and its place is only rough.", "The lowest plasmon is taken as the first energy at which ε₁ rises through zero with an ε₂ under 2, or under 5 if that zero is sharp. The strongest peak of energy loss can lie far higher. Over 8 eV ε₁ often grazes zero, so the plasmon can be many eV wide, and another zero could have counted. Its energy hasn't been tested against measurement."], "values": {"unscreened_plasma_energy_of_free_electrons_eV": 3.59, "least_unscreened_plasma_energy_over_polarisations_eV": 3.53, "polarisation_of_plasmon_and_onset": "none, as they are those of the mean ε", "lowest_plasmon_eV": 19.48, "interband_onset_eV": null, "reflectance_percent": {"450 nm": 47, "550 nm": 48, "633 nm": 53, "650 nm": 55}, "permittivity_at_633_nm": {"ε1": -2.3, "ε2": 15}, "dip_in_reflectance": {"wavelength_nm": 500, "reflectance_percent": 45}, "interband_ε2": {"0.5 eV": 145, "0.75 eV": 67, "1 eV": 51, "1.25 eV": 33, "1.5 eV": 21, "2 eV": 15, "3 eV": 17, "5 eV": 11}, "plasmonic_quality_−ε1/ε2_at_633_nm": 0.16, "colour_CIELAB": {"L*": 75, "a*": 4, "b*": 2, "C*": 4}, "sunlight_absorbed_by_an_opaque_piece_percent": 38, "daylight_through_a_10_nm_film_percent": 29, "width_of_hyperbolic_range_eV": 0.0, "absorption_of_a_small_sphere_in_water_um2_per_um3": {"400 to 700 nm": 14, "700 to 1350 nm": 4.5}, "mean_interband_ε2_from_800_to_2500_nm": 55}, "structure": {"cell": {"a": 6.665, "b": 8.966, "c": 4.426}, "sites": [["Ti", "4c", 0, 0.1187, 0.25], ["Ti", "8g", 0.2273, 0.3778, 0.25], ["W", "4c", 0, 0.6369, 0.25]], "relaxed_in": "r²SCAN", "starting_structure": "a calculated one from the Open Quantum Materials Database"}, "ground_state": {"method": "r²SCAN", "program": "dft", "energy_above_hull_meV_per_atom": 101, "magnetic_order": "none"}, "notes_on_the_results": {"notes": ["The free electrons' plasma energy is 3.59 eV (3.5 along a, 3.7 along b and 3.5 along c). The mean ε₁ first rises through zero at 2.09 eV, but with an ε₂ of 15 that is too damped to count as a plasmon. The lowest zero that is sharp, or has little loss, is the plasmon at 19.48 eV.", "Up to 8 eV, the mean ε₂ of the transitions between bands has a local peak of 22 at 3.8 eV. It is already over 1 at 0.3 eV, the lowest energy that is looked at, so no onset is given. A clear window, in which it stays under 1 just above the plasmon, is looked for only where the plasmon lies under 5 eV.", "At 633 nm, by axis, ε is 2.2 + 17i along a, −4.3 + 12i along b and −4.9 + 16i along c. Depending on the polarisation, it reflects 49% along a, 54% along b and 57% along c, a contrast of 8 points.", "The absorption of a small sphere of it in water has no strong, clear peak between 0.5 and 5 eV, but rises to 38 μm² per μm³ by 5 eV. The sphere's plasmon needs ε₁ near −3.5 and a small ε₂.", "From 1.86 eV to 2.31 eV, ε₁ is negative for one polarisation and positive for another, and that is the widest of several such stretches. But to count as hyperbolic it has to be larger in size than ε₂ in both, and no such range is 0.05 eV wide. Within that stretch it comes nearest at 2.04 eV, where ε is 3.5 + 17i along a, −2.3 + 12i along b and −3.1 + 16i along c.", "The remaining notes are on the crystal's structure and ground state.", "Another structure of this formula, one from Alexandria in space group P2_1/m, lies 32 meV per atom below the crystal."]}, "run_times": {"this_property": ["r²SCAN single point with independent-particle optics (8 atoms, 480 k-points, 80 empty bands): 19 min on 4 vCPUs (AMD EPYC)."]}}